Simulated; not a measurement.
{"formula": "Cu3(P2O7)2", "space_group": "P2_1/c", "property": "orbital make-up of the electronic states", "method": {"name": "r²SCAN, with Löwdin's projections of the states", "program": "our DFT code", "known_error": "In our tests on 61 crystals, our DFT code and VASP agreed within 0.05 eV on a centre and 1 point on a share nine times in ten, but another choice of orbitals often changes a share by 10 to 60% of itself, and typically moves a centre by 0.1 eV, or by 0.3 for an early metal's d and 0.7 for a metal's p."}, "notes": ["Our DFT code projects the states on free atoms' orbitals, made orthogonal by Löwdin's method, and our own script averages over energy, so counts and shares are approximate.", "A shell's centre is the mean energy of the middle 80% of its filled states, over all its element's atoms, and its marks are the means around their 10% and 90% points. Its count includes its share of the bonds, so a formally empty shell has one too.", "What a shell has below the lowest energy that is counted, as in the 2s bands of N, O and F, is left out, so its count can be short.", "Energies are from the Fermi level, and states are counted down to −12 eV. A shell may have gaps between its marks, so its centre is a mean and needn't be a level. Weight in a distant band can pull a mark far out, and the centre too.", "Densities of states are of both spins, and are converged to about 5%, except beside narrow peaks and in dips. Those at the Fermi level are averaged over about 0.1 eV, so beside a steep edge they take in its tail.", "The rest of the states lies in shells that aren't named, such as most elements' outer s, or in no orbital, as between the atoms. Most metals' empty p shells aren't projected on, so their neighbours' counts and shares take in part of that weight.", "The remaining notes are on the crystal's structure and ground state.", "Without a U, r²SCAN can turn an insulating oxide or halide with moments into a metal.", "r²SCAN can give a metal moments that are too large, or that the real one lacks, and can choose the wrong order."], "caution": "The crystal's structure or ground state is in some doubt; see the notes after the results.", "structure": {"cell": {"a": 6.977, "b": 8.492, "c": 9.278, "beta": 110.31}, "sites": [["Cu", "2a", 0, 0, 0], ["Cu", "4e", 0.1938, 0.1326, 0.5139], ["P", "4e", 0.08, 0.7279, 0.7986], ["P", "4e", 0.3921, 0.5, 0.7923], ["O", "4e", 0.0046, 0.1108, 0.6139], ["O", "4e", 0.0225, 0.2171, 0.8795], ["O", "4e", 0.0922, 0.606, 0.3533], ["O", "4e", 0.2855, 0.0432, 0.1257], ["O", "4e", 0.3053, 0.6654, 0.8269], ["O", "4e", 0.3622, 0.1258, 0.4011], ["O", "4e", 0.3808, 0.027, 0.6774]], "relaxed_in": "r²SCAN", "starting_structure": "a calculated one from the Alexandria database"}, "values": {"filled_shells": {"Cu 3d": {"electrons_per_atom": 9.0, "centre_eV": -2.84, "lower_mark_eV": -5.6, "upper_mark_eV": -1.2}, "P 3p": {"electrons_per_atom": 1.1, "centre_eV": -6.04, "lower_mark_eV": -9.5, "upper_mark_eV": -2.5}, "O 2p": {"electrons_per_atom": 5.0, "centre_eV": -3.75, "lower_mark_eV": -7.6, "upper_mark_eV": -1.1}}, "states_at_the_fermi_level_per_eV_per_atom": 0.12, "mean_states_per_eV_per_atom_in_ranges_from_the_fermi_level": {"−1.5 to 0 eV": 0.57, "−0.3 to 0 eV": 0.16, "0 to 0.3 eV": 0.15, "0 to 1.5 eV": 0.16}, "shares_at_the_fermi_level_percent": {"Cu 3d": 47, "O 2p": 46, "P 3p": 1, "the rest": 6}, "states_at_the_fermi_level_per_eV_per_atom_of_its_element": {"Cu 3d": 0.39, "P 3p": 0.009, "O 2p": 0.081}}, "ground_state": {"method": "r²SCAN", "program": "our DFT code", "energy_above_hull_meV_per_atom": 57, "magnetic_order": "ferromagnetic"}, "notes_on_the_results": {"notes": ["Within 1.5 eV of the Fermi level the density of states, per eV and atom and averaged over about 0.1 eV, is highest (1.17) at −1.45 eV. Unaveraged, it is under 0.002, as in a gap or a very light band, from about +1.03 to +1.33 eV.", "The remaining notes are on the crystal's structure and ground state.", "Learned potentials relaxed some other structures of this formula and put them higher, and DFT didn't calculate them, so one may still be lower."]}, "run_times": {"this_property": ["Our DFT code, r²SCAN single point with density of states (42 atoms, 120 k-points, 640-point k-mesh for the density of states, spin-polarised): 10 min on 16 vCPUs (Intel Xeon)."]}}